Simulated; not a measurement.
{"formula": "Pd3AuBi6Sb2", "space_group": "R-3", "property": "Mössbauer parameters", "of": {"nucleus": "121Sb"}, "method": {"name": "r²SCAN+rVV10", "program": "dft", "known_error": "In our tests its isomer shifts missed 16 measured ones by 0.5 mm/s on average, and its quadrupole couplings missed 83 measured ones of various elements, three of them Sb's, by 10% in the median."}, "notes": ["The parameters are for atoms at rest. Velocities are for the γ ray of 37.13 keV. The coupling is eQVzz, for the ground level's tabulated quadrupole moment Q of −543 mb (Stone, IAEA, INDC(NDS)-0833, 2021).", "The isomer shift is against InSb, from the density at the nucleus by a straight line that is fitted to the measured shifts of 16 sites. In our tests that line put InSb itself at +0.47 mm/s, and not at zero. How well it ranks similar crystals hasn't been tested.", "Spin–orbit coupling is left out, which can move the gradients at and beside Au, Bi and Sb. In our tests it moved some heavy elements' by next to nothing, and Bi's in Bi₂Se₃ by over half."], "structure": {"cell": {"a": 9.386, "c": 11.961}, "sites": [["Pd", "9d", 0.5, 0, 0.5], ["Au", "3b", 0, 0, 0.5], ["Bi", "18f", 0.0104, 0.2601, 0.6279], ["Sb", "6c", 0, 0, 0.1232]], "relaxed_in": "r²SCAN+rVV10", "starting_structure": "a calculated one, made by putting other elements into a structure from the Materials Project or the Crystallography Open Database and relaxing it with the learned potential PET-OMat"}, "values": {"sites": {"Sb": {"isomer_shift_mm_per_s": -1.27, "quadrupole_coupling_mm_per_s": -3.3, "Vzz_1e21_V_per_m2": 7.53, "asymmetry": 0, "Vzz_axis": "along c (towards a neighbouring Sb)"}}}, "ground_state": {"method": "r²SCAN+rVV10", "program": "dft", "energy_above_hull_meV_per_atom": 26, "magnetic_order": "none"}, "notes_on_the_results": {"notes": ["By Löwdin's projections, Sb's valence shell holds 1.75 s and 3.30 p electrons, of which the p orbital along the axis of Vzz holds 1.02 electrons, and the two across it 1.14 each on average. These counts move charge from anions to cations, so they compare only between sites with like neighbours, and to about 0.03 electron. In our tests an imbalance of under 0.2 electron followed the gradient poorly. In a few test crystals an s electron was worth about −19 mm/s of shift, and a p electron +1."]}, "run_times": {"this_property": ["r²SCAN+rVV10 single point with electric field gradients, 2 runs (12 atoms): 19 s (324 k-points) and 31 s (686 k-points) on 16 vCPUs (AMD EPYC).", "r²SCAN+rVV10 single point (12 atoms, 324 k-points): 19 s on 16 vCPUs (AMD EPYC).", "Together these used 18 vCPU-minutes."]}}